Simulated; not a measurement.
{"formula": "ZnCoMnF6", "space_group": "P-31c", "property": "band gap", "method": {"name": "HSE06, without phonons or spin–orbit coupling", "program": "dft", "known_error": "In our tests on 44 magnetic insulators of 3d metals, HSE06 missed the measured gap, mostly an edge of absorption, by 0.7 eV on average, and was usually too wide."}, "notes": ["Excitations within a partly filled d shell can absorb light far below this gap.", "The remaining notes are on the crystal's structure and ground state.", "r²SCAN+U can choose the wrong magnetic order, or give one to a crystal that really has none."], "values": {"band_gap_eV": 4.42, "gap_type": "direct", "valence_top_at": "Γ", "conduction_bottom_at": "Γ", "least_direct_gap_eV": 4.42, "sizes_of_the_largest_moments_within_atomic_spheres_μB": {"Mn": 4.32, "Co": 2.65}}, "structure": {"cell": {"a": 5.233, "c": 9.107}, "sites": [["Zn", "2c", "1/3", "2/3", 0.25], ["Co", "2d", "2/3", "1/3", 0.25], ["Mn", "2b", 0, 0, 0], ["F", "12i", -0.0022, 0.338, 0.632]], "relaxed_in": "r²SCAN+U (U = 2.3 eV on Co and 1.7 eV on Mn)", "starting_structure": "a calculated one from the Alexandria database"}, "ground_state": {"method": "r²SCAN+U", "program": "dft", "energy_above_hull_meV_per_atom": 15, "band_gap_eV": 3.26, "magnetic_order": "ferrimagnetic"}, "notes_on_the_results": {"notes": ["Both edges belong to the majority spin."]}, "run_times": {"this_property": ["HSE06 single point (18 atoms, 32 k-points, spin-polarised): 25 s on 16 vCPUs (AMD EPYC)."]}}